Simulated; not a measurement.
{"formula": "Mg6NiRh5", "space_group": "Immm", "property": "plasma frequency and Fermi velocity", "method": {"name": "r²SCAN", "program": "The DFT code and BoltzTraP2 26.3.1", "known_error": "In our tests on 28 metals, its plasma frequencies missed the measured ones by 13% in the median and were mostly too high, most of all in the magnets Fe and FeSn, at 1.7 and 2.6 times the measured."}, "notes": ["BoltzTraP2 interpolated the bands from 4063 irreducible k-points. The sums over the Fermi surface are at 300 K, without spin–orbit coupling. The plasma frequency is Drude's, unscreened. All electrons are taken to have one mean free path λ, which isn't calculated. Correlations that make electrons heavier are left out."], "values": {"plasma_frequency_eV": 5.92, "rms_fermi_velocity_1e5_m_per_s": 6.7, "resistivity_times_mean_free_path_1e-16_ohm_m2": 9.83, "lowest_plasma_frequency_eV": 5.6, "highest_plasma_frequency_eV": 6.18, "resistivity_times_mean_free_path_along_best_axis_1e-16_ohm_m2": 8.98, "resistivity_times_mean_free_path_along_worst_axis_1e-16_ohm_m2": 11.0}, "structure": {"cell": {"a": 4.346, "b": 6.174, "c": 13.042}, "sites": [["Mg", "4g", 0, 0.2507, 0], ["Mg", "8l", 0, 0.2497, 0.3332], ["Ni", "2b", 0, 0.5, 0.5], ["Rh", "2c", 0.5, 0.5, 0], ["Rh", "4i", 0, 0, 0.1637], ["Rh", "4j", 0.5, 0, 0.3333]], "relaxed_in": "r²SCAN", "starting_structure": "a calculated one from the Alexandria database"}, "ground_state": {"method": "r²SCAN", "program": "dft", "energy_above_hull_meV_per_atom": 6, "magnetic_order": "none"}, "notes_on_the_results": {"notes": ["The plasma frequency is 6.18 eV along b, 5.98 along a and 5.60 along c, with a root mean square of 5.92. On their own k-mesh, these sums have 0.44 states per eV and atom at the Fermi level.", "The resistivity times λ is 8.98 × 10⁻¹⁶ Ω m² along b, 9.69 along a and 11.0 along c, with a harmonic mean of 9.83."]}, "run_times": {"this_property": ["r²SCAN single point with band energies, 13 runs (12 atoms, 243 k-points): from 10 s (bands at 77 k-points) to 26 s (bands at 1,016 k-points) on 16 vCPUs (AMD EPYC), summing to 4.1 min.", "BoltzTraP2, band interpolation and Boltzmann transport, 4 runs (12 atoms, 9 bands): from 12 s (77 irreducible k-points) to 24 s (1,331 irreducible k-points) on 4 vCPUs (AMD EPYC), summing to 63 s.", "BoltzTraP2, band interpolation and Boltzmann transport (12 atoms, 9 bands, 4,063 irreducible k-points): 79 s on 32 vCPUs (AMD EPYC).", "Together these used 1.9 vCPU-hours."]}}